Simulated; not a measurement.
{"formula": "Sr3LaMn2W2O12", "space_group": "P1", "property": "magnetic ordering temperature, exchange couplings and magnons", "method": {"name": "r²SCAN linear response, with a classical Monte Carlo", "program": "The DFT code and UppASD 6.0.2", "known_error": "On insulators it came within a fifth of the measured ordering temperature for 10 of 16 in our first test, but within a quarter for only 3 of 11 in a second, where it gave 0.5 to 5 times the measured one."}, "notes": ["The spins are turned slightly, with all the electrons free to relax, and the energy is mapped on E = −Σ J e·e over pairs of unit vectors, so a positive J favours parallel spins.", "The magnons are from linear spin-wave theory without anisotropy.", "The response is on a k-mesh of 54 points, with 412 empty bands and a smearing of 0.05 eV.", "Moments on 4d and 5d elements, here W, often shrink when they're turned far, which this model leaves out. Of the insulators on which we first tested this response against measurement, only one had such spins.", "The response leaves out the U with which the crystal was relaxed.", "The Curie–Weiss temperature is much rougher than an ordering temperature, and can have the wrong sign where couplings compete.", "A coupling's neighbours are the number of such pairs that an atom of its first site has, on average.", "For Cr, Mn, Fe and Ni, r²SCAN's couplings are about 1.1 to 1.7 times too strong (judging by Alaei et al., arXiv:2504.15764). Classical spins order too low, which partly hides that in the temperature.", "An element's sites are numbered as they come in the structure.", "The values leave out spin–orbit coupling.", "The remaining notes are on the crystal's structure and ground state.", "The gap in r²SCAN+U may be too narrow, but a U on Mo or W can also open a gap in a crystal that is really a metal.", "The magnetic orders were compared without spin–orbit coupling, which is strong on W, and can change which is lowest.", "r²SCAN+U can choose the wrong magnetic order, or give one to a crystal that really has none."], "caution": "Some of these results are doubtful; see the notes after them.", "values": {"neel_temperature_K": 112, "mean_field_temperature_K": 190, "curie_weiss_temperature_K": -56, "model_keeps_the_order": true, "magnon_bandwidth_meV": 163, "fastest_magnon_speed_km_per_s": 6.0, "slowest_magnon_speed_km_per_s": 2.1, "mean_spins_with_what_they_induce_μB": {"Mn1": 4.86, "Mn2": 4.82, "W1": 0.8}, "chief_couplings": [{"pair": "Mn2–W1", "distance_Å": 3.98, "neighbours": 1, "spins": "parallel", "J_meV": 4.0}, {"pair": "Mn2–W1", "distance_Å": 4.02, "neighbours": 1, "spins": "parallel", "J_meV": 3.8}, {"pair": "Mn2–W1", "distance_Å": 4.05, "neighbours": 2, "spins": "opposed", "J_meV": -12.2}, {"pair": "Mn1–W1", "distance_Å": 4.0, "neighbours": 1, "spins": "opposed", "J_meV": -19.1}, {"pair": "Mn1–W1", "distance_Å": 4.06, "neighbours": 1, "spins": "opposed", "J_meV": -10.6}, {"pair": "Mn1–Mn2", "distance_Å": 5.69, "neighbours": 2, "spins": "parallel", "J_meV": 2.0}, {"pair": "Mn1–Mn2", "distance_Å": 5.69, "neighbours": 1, "spins": "opposed", "J_meV": -0.7}]}, "structure": {"cell": {"a": 5.673, "b": 5.705, "c": 8.063, "alpha": 90.16, "beta": 89.86, "gamma": 90.68}, "sites": [["Sr", "1a", 0, 0, 0], ["Sr", "1a", 0.0194, 0.0764, 0.4974], ["Sr", "1a", 0.5084, 0.5668, 0.4946], ["La", "1a", 0.5083, 0.5009, 0.006], ["Mn", "1a", 0.0082, 0.5382, 0.7461], ["Mn", "1a", 0.5085, 0.0341, 0.2504], ["W", "1a", 0.0109, 0.5376, 0.2497], ["W", "1a", 0.5071, 0.0374, 0.7474], ["O", "1a", 0.0924, 0.5533, 0.0033], ["O", "1a", 0.2006, 0.8121, 0.2829], ["O", "1a", 0.2348, 0.8446, 0.7152], ["O", "1a", 0.2915, 0.3341, 0.2784], ["O", "1a", 0.3196, 0.3123, 0.7162], ["O", "1a", 0.4392, 0.0584, 0.9839], ["O", "1a", 0.5809, 0.0219, 0.5167], ["O", "1a", 0.6951, 0.7625, 0.7918], ["O", "1a", 0.7208, 0.7372, 0.2055], ["O", "1a", 0.7765, 0.2385, 0.7888], ["O", "1a", 0.8055, 0.2738, 0.204], ["O", "1a", 0.9426, 0.5202, 0.4909]], "relaxed_in": "r²SCAN+U (U = 1.7 eV on Mn and 3 eV on W)", "starting_structure": "a calculated one from the Materials Project"}, "ground_state": {"method": "r²SCAN+U", "program": "dft", "energy_above_hull_meV_per_atom": 12, "magnetic_order": "antiferromagnetic"}, "notes_on_the_results": {"notes": ["In this calculation it is an insulator. That is judged on a k-mesh, between whose points so narrow a gap may close.", "All of one atom's couplings add up to: Mn1 +40.0, Mn2 +41.0, W1 +62.8 meV. In such a sum each counts as positive where it favours this order. The model fades them out between 7 and 14 Å, and each sum is of the faded ones, though the chief couplings are given whole. In the model, parallel spins lie 41 meV per spin above this order, with the structure held.", "In the model this order is stable against every small turn, so no spiral, canting or other order lies lower.", "With the same couplings, quantum spins that all had one S would have mean-field and Curie–Weiss temperatures (S + 1)/S times as large as these classical ones. But the model's moments differ in size, and if the real spins do too, no such factor holds.", "The remaining notes are on the crystal's structure and ground state.", "The lowest calculated mixture of competing phases rests on the fitted energy of W, with which that metal's compounds are usually off by 0.1 eV for each of its atoms, and seldom by over 0.3. Alloys and other metal-rich compounds of W are left out in r²SCAN+U, and one of them might lower the mixture."]}, "run_times": {"this_property": ["r²SCAN single point (40 atoms, 36 k-points, spin-polarised, light settings): 89 s on 16 vCPUs (AMD EPYC).", "r²SCAN single point with exchange couplings (40 atoms, 54 k-points, spin-polarised): 20 min on 32 vCPUs (AMD EPYC).", "UppASD, classical Heisenberg Monte Carlo temperature scan with the model's ground state and spin waves (6 spins and 402 couplings per cell, supercells of some thousands of spins): 26 s on 16 vCPUs (AMD EPYC).", "Together these used 11 vCPU-hours."]}}